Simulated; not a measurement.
{"formula": "YAgAu2", "space_group": "Pmmn", "property": "optical response and colour of a metal", "method": {"name": "r²SCAN", "program": "dft", "known_error": "In our tests on 21 metals, its reflectance near 633 nm missed the measured one by 4 percentage points in the median, but by 19 to 28 in copper, TiN and AuAl₂, and in an earlier test by 38 in VN."}, "notes": ["The spectrum is that of independent particles, without local fields or spin–orbit coupling. The free electrons' damping isn't calculated, but taken as 0.1 eV. The transitions between bands are smeared by 0.1 eV, and their lifetimes, which would smooth peaks and dips, are left out.", "A reflectance is a flat surface's at normal incidence, and the colour is that of its mirror reflection in daylight. They and ε are means over polarisations. The film is free-standing and has that mean ε, and the sunlight is AM1.5G. The sphere is far smaller than the wavelength, and a value for a range is a mean over photon energy.", "r²SCAN puts the filled d bands of Ag and Au too high, so any transitions from them begin too low, in a true metal by some tenths of an eV.", "The lowest plasmon is taken as the first energy at which ε₁ rises through zero with an ε₂ under 2, or under 5 if that zero is sharp. The strongest peak of energy loss can lie far higher. Over 8 eV ε₁ often grazes zero, so the plasmon can be many eV wide, and another zero could have counted. Its energy hasn't been tested against measurement."], "structure": {"origin_choice": 2, "cell": {"a": 4.949, "b": 6.436, "c": 5.025}, "sites": [["Y", "2a", 0.25, 0.25, 0.1778], ["Ag", "2b", 0.25, 0.75, 0.198], ["Au", "4e", 0.25, 0.5058, 0.6832]], "relaxed_in": "r²SCAN", "starting_structure": "a calculated one from the Open Quantum Materials Database"}, "values": {"unscreened_plasma_energy_of_free_electrons_eV": 5.13, "least_unscreened_plasma_energy_over_polarisations_eV": 4.62, "polarisation_of_plasmon_and_onset": "along a", "lowest_plasmon_eV": 11.25, "interband_onset_eV": null, "reflectance_percent": {"450 nm": 54, "550 nm": 64, "633 nm": 69, "650 nm": 70}, "permittivity_at_633_nm": {"ε1": -12, "ε2": 12}, "interband_ε2": {"0.5 eV": 75, "0.75 eV": 47, "1 eV": 40, "1.25 eV": 33, "1.5 eV": 22, "2 eV": 11, "3 eV": 5.3, "5 eV": 7.2}, "plasmonic_quality_−ε1/ε2_at_633_nm": 0.99, "colour_CIELAB": {"L*": 84, "a*": 0, "b*": 10, "C*": 10}, "sunlight_absorbed_by_an_opaque_piece_percent": 32, "daylight_through_a_10_nm_film_percent": 37, "width_of_hyperbolic_range_eV": 0.0, "absorption_of_a_small_sphere_in_water_um2_per_um3": {"400 to 700 nm": 30, "700 to 1350 nm": 4.1}, "mean_interband_ε2_from_800_to_2500_nm": 41}, "ground_state": {"method": "r²SCAN", "program": "dft", "energy_above_hull_meV_per_atom": 39, "magnetic_order": "none"}, "notes_on_the_results": {"notes": ["The free electrons' plasma energy is 5.13 eV (5.4 along a, 5.3 along b and 4.6 along c). The plasmon is given for light polarised along a, where the crystal conducts best. That polarisation's ε₁ first rises through zero at 3.06 eV, but with an ε₂ of 4.9 that is too damped to count as a plasmon. With such a loss a zero counts only if its width is under a fifth of its energy, and this one's width is 1.48 eV. The lowest zero that is sharp, or has little loss, is the plasmon at 11.25 eV.", "Up to 8 eV, the mean ε₂ of the transitions between bands has a local peak of 7.5 at 4.0 eV. For light polarised along a, the ε₂ of the transitions between bands is already over 1 at 0.3 eV, the lowest energy that is looked at, so no onset is given. A clear window, in which it stays under 1 just above the plasmon, is looked for only where the plasmon lies under 5 eV.", "At 633 nm, by axis, ε is −12 + 10i along a, −17 + 11i along b and −5.5 + 14i along c. Depending on the polarisation, it reflects 72% along a, 78% along b and 57% along c, a contrast of 21 points.", "Between 0.5 and 5 eV, a small sphere of it in water absorbs with its most prominent peak at 3.10 eV, where its cross-section for each volume is 56 μm² per μm³ and ε is −3.1 + 4.0i for the polarisation that absorbs most. The sphere's plasmon needs ε₁ near −3.5 and a small ε₂.", "From 4.43 eV to 5.42 eV, ε₁ is negative for one polarisation and positive for another, and that is the widest of several such stretches. But to count as hyperbolic it has to be larger in size than ε₂ in both, and no such range is 0.05 eV wide. Within that stretch it comes nearest at 5.00 eV, where ε is −0.10 + 7.9i along a, 0.84 + 6.4i along b and −0.34 + 7.2i along c."]}, "run_times": {"this_property": ["r²SCAN single point with independent-particle optics (8 atoms, 360 k-points, 180-point k-mesh for the optics, 127 bands, k·p interpolation between the k-points): 86 s on 4 vCPUs (AMD EPYC)."]}}